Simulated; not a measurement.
{"series": "A free film of a compound in the phase monoclinic (P2₁/c) with (110) faces, 8 layers of cations thick, at its crystal's own lattice, with 3 × (H2O taken up) on each face of the cell", "what_changes": "the compound", "about": "These values are gathered from the members' own records, and the series may have further members that aren't given here. A pair of members is compared in the methods that have both. The methods disagree on it if two put it in opposite orders, each by more than any stated margin, and it's otherwise too close to tell if one is within that margin. Signs are counted likewise. A percentage is null where the mean size is within the margin. Agreement between methods doesn't show that they're right.", "quantities": [{"quantity": "the mean surface energy of its two faces, against free H2O at 0 K, in J/m²", "methods_and_checks": ["Single points, in VASP unless another code is named, on r²SCAN+rVV10 structures that the learned potential PET-MAD searched, at 0 K with static nuclei. One-shot HSE06 is HSE06's energy and levels on r²SCAN+rVV10's orbitals, without self-consistency. r²SCAN+rVV10's adsorption energies of water, with no vibrations, against 10 heats measured on oxides' powders: 39% off on average (our mark is 25%), and 10 are too large in size; the changes between them are 59% off (mark 50%), and 26 of 33 go the right way. This missed our marks. r²SCAN+rVV10's adsorption energies of water and ammonia, with no vibrations, against 6 from thermal desorption off single faces of TiO2 and MgO: 24% off on average (our mark is 25%), and 5 are too large in size; the changes between them are 40% off (mark 50%), and 6 of 6 go the right way. This met our marks. r²SCAN+rVV10's surface energies with water, against 7 measured on powders: 62% off on average (our mark is 25%), and 0 are too large in size; the changes between them are 92% off (mark 50%), and 13 of 17 go the right way. This missed our marks. A search with twice the effort, from another seed, found a lower form, by over 0.02 J/m², in 3 of 34 films with an ending or moved ions that keep their phase. The largest gain was 0.09 J/m², or 8% of their mean surface energy. The records give the forms so found, but a film with no such start may have missed as much."], "members": [{"member": "HfO2", "r²SCAN+rVV10": -0.279, "r²SCAN": -0.325, "PBEsol": -0.374, "LDA": -0.666, "one-shot HSE06": -0.216}, {"member": "ZrO2", "r²SCAN+rVV10": -0.27, "r²SCAN": -0.31, "PBEsol": -0.346, "LDA": -0.624, "one-shot HSE06": -0.2}, {"member": "Hf0.5Zr0.5O2", "r²SCAN+rVV10": -0.276, "r²SCAN": -0.318, "PBEsol": -0.361, "LDA": -0.647, "one-shot HSE06": -0.209}], "agreement": {"margin": 0.02, "all methods": {"on_each_member's_sign": {"agree": 3, "disagree": 0}, "on_each_pair's_order": {"agree": 0, "disagree": 0, "too_close_to_tell": 3}}, "r²SCAN against r²SCAN+rVV10": {"on_each_member's_sign": {"agree": 3, "disagree": 0}, "on_each_pair's_order": {"agree": 0, "disagree": 0, "too_close_to_tell": 3}, "mean_difference": -0.0427, "mean_absolute_difference_as_percent_of_the_mean_size": 15.5, "mean_absolute_difference_in_changes_between_members_as_percent_of_their_mean_size": null}, "PBEsol against r²SCAN+rVV10": {"on_each_member's_sign": {"agree": 3, "disagree": 0}, "on_each_pair's_order": {"agree": 0, "disagree": 0, "too_close_to_tell": 3}, "mean_difference": -0.0853, "mean_absolute_difference_as_percent_of_the_mean_size": 31.0, "mean_absolute_difference_in_changes_between_members_as_percent_of_their_mean_size": null}, "LDA against r²SCAN+rVV10": {"on_each_member's_sign": {"agree": 3, "disagree": 0}, "on_each_pair's_order": {"agree": 0, "disagree": 0, "too_close_to_tell": 3}, "mean_difference": -0.371, "mean_absolute_difference_as_percent_of_the_mean_size": 134.8, "mean_absolute_difference_in_changes_between_members_as_percent_of_their_mean_size": null}, "one-shot HSE06 against r²SCAN+rVV10": {"on_each_member's_sign": {"agree": 3, "disagree": 0}, "on_each_pair's_order": {"agree": 0, "disagree": 0, "too_close_to_tell": 3}, "mean_difference": 0.0667, "mean_absolute_difference_as_percent_of_the_mean_size": 24.2, "mean_absolute_difference_in_changes_between_members_as_percent_of_their_mean_size": null}}}, {"quantity": "the film's energy over the compound's usual crystal, against free H2O at 0 K, in meV per cation", "methods_and_checks": ["Single points, in VASP unless another code is named, on r²SCAN+rVV10 structures that the learned potential PET-MAD searched, at 0 K with static nuclei. One-shot HSE06 is HSE06's energy and levels on r²SCAN+rVV10's orbitals, without self-consistency. r²SCAN+rVV10's adsorption energies of water, with no vibrations, against 10 heats measured on oxides' powders: 39% off on average (our mark is 25%), and 10 are too large in size; the changes between them are 59% off (mark 50%), and 26 of 33 go the right way. This missed our marks. r²SCAN+rVV10's adsorption energies of water and ammonia, with no vibrations, against 6 from thermal desorption off single faces of TiO2 and MgO: 24% off on average (our mark is 25%), and 5 are too large in size; the changes between them are 40% off (mark 50%), and 6 of 6 go the right way. This met our marks. r²SCAN+rVV10's surface energies with water, against 7 measured on powders: 62% off on average (our mark is 25%), and 0 are too large in size; the changes between them are 92% off (mark 50%), and 13 of 17 go the right way. This missed our marks. A search with twice the effort, from another seed, found a lower form, by over 0.02 J/m², in 3 of 34 films with an ending or moved ions that keep their phase. The largest gain was 0.09 J/m², or 8% of their mean surface energy. The records give the forms so found, but a film with no such start may have missed as much."], "members": [{"member": "HfO2", "r²SCAN+rVV10": -82.4, "r²SCAN": -96.1, "PBEsol": -110.5, "LDA": -196.9, "one-shot HSE06": -63.8}, {"member": "ZrO2", "r²SCAN+rVV10": -81.3, "r²SCAN": -93.1, "PBEsol": -104.0, "LDA": -187.7, "one-shot HSE06": -60.2}, {"member": "Hf0.5Zr0.5O2", "r²SCAN+rVV10": -81.8, "r²SCAN": -94.6, "PBEsol": -107.5, "LDA": -192.6, "one-shot HSE06": -62.2}], "agreement": {"margin": 3.0, "all methods": {"on_each_member's_sign": {"agree": 3, "disagree": 0}, "on_each_pair's_order": {"agree": 0, "disagree": 0, "too_close_to_tell": 3}}, "r²SCAN against r²SCAN+rVV10": {"on_each_member's_sign": {"agree": 3, "disagree": 0}, "on_each_pair's_order": {"agree": 0, "disagree": 0, "too_close_to_tell": 3}, "mean_difference": -12.8, "mean_absolute_difference_as_percent_of_the_mean_size": 15.6, "mean_absolute_difference_in_changes_between_members_as_percent_of_their_mean_size": null}, "PBEsol against r²SCAN+rVV10": {"on_each_member's_sign": {"agree": 3, "disagree": 0}, "on_each_pair's_order": {"agree": 0, "disagree": 0, "too_close_to_tell": 3}, "mean_difference": -25.5, "mean_absolute_difference_as_percent_of_the_mean_size": 31.2, "mean_absolute_difference_in_changes_between_members_as_percent_of_their_mean_size": null}, "LDA against r²SCAN+rVV10": {"on_each_member's_sign": {"agree": 3, "disagree": 0}, "on_each_pair's_order": {"agree": 0, "disagree": 0, "too_close_to_tell": 3}, "mean_difference": -111.0, "mean_absolute_difference_as_percent_of_the_mean_size": 135.1, "mean_absolute_difference_in_changes_between_members_as_percent_of_their_mean_size": null}, "one-shot HSE06 against r²SCAN+rVV10": {"on_each_member's_sign": {"agree": 3, "disagree": 0}, "on_each_pair's_order": {"agree": 0, "disagree": 0, "too_close_to_tell": 3}, "mean_difference": 19.8, "mean_absolute_difference_as_percent_of_the_mean_size": 24.2, "mean_absolute_difference_in_changes_between_members_as_percent_of_their_mean_size": null}}}, {"quantity": "the film's gap, in eV", "methods_and_checks": ["Single points, in VASP unless another code is named, on r²SCAN+rVV10 structures that the learned potential PET-MAD searched, at 0 K with static nuclei. One-shot HSE06 is HSE06's energy and levels on r²SCAN+rVV10's orbitals, without self-consistency. The crystals' ionisation energies in HSE06, one-shot or self-consistent, against 9 from photoemission on oxides and GaN: 7% off on average (our mark is 10%), and 3 are too large in size; the changes between them are 71% off (mark 50%), and 24 of 27 go the right way. This missed our marks. A search with twice the effort, from another seed, found a lower form, by over 0.02 J/m², in 3 of 34 films with an ending or moved ions that keep their phase. The largest gain was 0.09 J/m², or 8% of their mean surface energy. The records give the forms so found, but a film with no such start may have missed as much. With hydrogen on the faces, the levels depend on which of several nearly tied arrangements is lowest. In 33 of our first 94 watered films with several forms, those within 0.1 eV of each other differed by over 0.5 eV in the vacuum's step, and by up to 1.9 eV, or 30% of an ionisation energy. One-shot gaps are wider than self-consistent ones by 10% in TiO2, 32% in CeO2, and within 5% of them in our other compounds that had both."], "members": [{"member": "HfO2", "r²SCAN+rVV10": 4.75, "one-shot HSE06": 5.96}, {"member": "ZrO2", "r²SCAN+rVV10": 4.32, "one-shot HSE06": 5.5}, {"member": "Hf0.5Zr0.5O2", "r²SCAN+rVV10": 4.49, "one-shot HSE06": 5.69}], "agreement": {"margin": 0.05, "one-shot HSE06 against r²SCAN+rVV10": {"on_each_member's_sign": {"agree": 3, "disagree": 0}, "on_each_pair's_order": {"agree": 3, "disagree": 0}, "mean_difference": 1.2, "mean_absolute_difference_as_percent_of_the_mean_size": 26.5, "mean_absolute_difference_in_changes_between_members_as_percent_of_their_mean_size": 7.0}}}, {"quantity": "the crystal's ionisation energy through the film's faces, as their mean, in eV", "methods_and_checks": ["Single points, in VASP unless another code is named, on r²SCAN+rVV10 structures that the learned potential PET-MAD searched, at 0 K with static nuclei. One-shot HSE06 is HSE06's energy and levels on r²SCAN+rVV10's orbitals, without self-consistency. The crystals' ionisation energies in HSE06, one-shot or self-consistent, against 9 from photoemission on oxides and GaN: 7% off on average (our mark is 10%), and 3 are too large in size; the changes between them are 71% off (mark 50%), and 24 of 27 go the right way. This missed our marks. A search with twice the effort, from another seed, found a lower form, by over 0.02 J/m², in 3 of 34 films with an ending or moved ions that keep their phase. The largest gain was 0.09 J/m², or 8% of their mean surface energy. The records give the forms so found, but a film with no such start may have missed as much. With hydrogen on the faces, the levels depend on which of several nearly tied arrangements is lowest. In 33 of our first 94 watered films with several forms, those within 0.1 eV of each other differed by over 0.5 eV in the vacuum's step, and by up to 1.9 eV, or 30% of an ionisation energy. One-shot gaps are wider than self-consistent ones by 10% in TiO2, 32% in CeO2, and within 5% of them in our other compounds that had both."], "members": [{"member": "HfO2", "r²SCAN+rVV10": 6.13, "one-shot HSE06": 6.86}, {"member": "ZrO2", "r²SCAN+rVV10": 6.23, "one-shot HSE06": 6.96}, {"member": "Hf0.5Zr0.5O2", "r²SCAN+rVV10": 6.17, "one-shot HSE06": 6.9}], "agreement": {"margin": 0.05, "one-shot HSE06 against r²SCAN+rVV10": {"on_each_member's_sign": {"agree": 3, "disagree": 0}, "on_each_pair's_order": {"agree": 2, "disagree": 0, "too_close_to_tell": 1}, "mean_difference": 0.73, "mean_absolute_difference_as_percent_of_the_mean_size": 11.8, "mean_absolute_difference_in_changes_between_members_as_percent_of_their_mean_size": 0.0}}}, {"quantity": "the energy of the change from the bare film, against free H2O at 0 K, in eV for each (H2O taken up)", "methods_and_checks": ["Single points, in VASP unless another code is named, on r²SCAN+rVV10 structures that the learned potential PET-MAD searched, at 0 K with static nuclei. One-shot HSE06 is HSE06's energy and levels on r²SCAN+rVV10's orbitals, without self-consistency. r²SCAN+rVV10's adsorption energies of water, with no vibrations, against 10 heats measured on oxides' powders: 39% off on average (our mark is 25%), and 10 are too large in size; the changes between them are 59% off (mark 50%), and 26 of 33 go the right way. This missed our marks. r²SCAN+rVV10's adsorption energies of water and ammonia, with no vibrations, against 6 from thermal desorption off single faces of TiO2 and MgO: 24% off on average (our mark is 25%), and 5 are too large in size; the changes between them are 40% off (mark 50%), and 6 of 6 go the right way. This met our marks. r²SCAN+rVV10's surface energies with water, against 7 measured on powders: 62% off on average (our mark is 25%), and 0 are too large in size; the changes between them are 92% off (mark 50%), and 13 of 17 go the right way. This missed our marks. A search with twice the effort, from another seed, found a lower form, by over 0.02 J/m², in 3 of 34 films with an ending or moved ions that keep their phase. The largest gain was 0.09 J/m², or 8% of their mean surface energy. The records give the forms so found, but a film with no such start may have missed as much."], "members": [{"member": "HfO2", "r²SCAN+rVV10": -1.717, "r²SCAN": -1.566, "PBEsol": -1.5, "LDA": -1.88, "one-shot HSE06": -1.364}, {"member": "ZrO2", "r²SCAN+rVV10": -1.589, "r²SCAN": -1.444, "PBEsol": -1.378, "LDA": -1.754, "one-shot HSE06": -1.261}, {"member": "Hf0.5Zr0.5O2", "r²SCAN+rVV10": -1.653, "r²SCAN": -1.505, "PBEsol": -1.44, "LDA": -1.817, "one-shot HSE06": -1.313}], "agreement": {"margin": 0.03, "all methods": {"on_each_member's_sign": {"agree": 3, "disagree": 0}, "on_each_pair's_order": {"agree": 3, "disagree": 0}}, "r²SCAN against r²SCAN+rVV10": {"on_each_member's_sign": {"agree": 3, "disagree": 0}, "on_each_pair's_order": {"agree": 3, "disagree": 0}, "mean_difference": 0.148, "mean_absolute_difference_as_percent_of_the_mean_size": 9.0, "mean_absolute_difference_in_changes_between_members_as_percent_of_their_mean_size": 4.7}, "PBEsol against r²SCAN+rVV10": {"on_each_member's_sign": {"agree": 3, "disagree": 0}, "on_each_pair's_order": {"agree": 3, "disagree": 0}, "mean_difference": 0.214, "mean_absolute_difference_as_percent_of_the_mean_size": 12.9, "mean_absolute_difference_in_changes_between_members_as_percent_of_their_mean_size": 4.7}, "LDA against r²SCAN+rVV10": {"on_each_member's_sign": {"agree": 3, "disagree": 0}, "on_each_pair's_order": {"agree": 3, "disagree": 0}, "mean_difference": -0.164, "mean_absolute_difference_as_percent_of_the_mean_size": 9.9, "mean_absolute_difference_in_changes_between_members_as_percent_of_their_mean_size": 1.6}, "one-shot HSE06 against r²SCAN+rVV10": {"on_each_member's_sign": {"agree": 3, "disagree": 0}, "on_each_pair's_order": {"agree": 3, "disagree": 0}, "mean_difference": 0.34, "mean_absolute_difference_as_percent_of_the_mean_size": 20.6, "mean_absolute_difference_in_changes_between_members_as_percent_of_their_mean_size": 19.5}}}, {"quantity": "the mean surface stress, in N/m", "methods_and_checks": ["Single points, in VASP unless another code is named, on r²SCAN+rVV10 structures that the learned potential PET-MAD searched, at 0 K with static nuclei. One-shot HSE06 is HSE06's energy and levels on r²SCAN+rVV10's orbitals, without self-consistency. It hasn't been checked against measurements. A search with twice the effort, from another seed, found a lower form, by over 0.02 J/m², in 3 of 34 films with an ending or moved ions that keep their phase. The largest gain was 0.09 J/m², or 8% of their mean surface energy. The records give the forms so found, but a film with no such start may have missed as much."], "members": [{"member": "HfO2", "r²SCAN+rVV10": 0.45}, {"member": "ZrO2", "r²SCAN+rVV10": 0.64}, {"member": "Hf0.5Zr0.5O2", "r²SCAN+rVV10": 0.54}]}]}